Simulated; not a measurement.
{"formula": "ZrO2", "space_group": "P2_1/c", "property": "a dopant's or impurity's charge states, levels and formation energy", "of": {"defect": "interstitial Mg"}, "series": ["Guests between the atoms in ZrO2 (P2_1/c)", "Mg between the atoms in different crystals"], "results": {"r²SCAN": {"method": {"name": "r²SCAN supercell at one k-point, searched from several starting structures in PBEsol, corrected for its size, and set against HSE06's band edges, with the energies of the states that are stable or nearly so from a larger supercell of 144 atoms", "program": "VASP 6.6.1 for the supercells and the alignment of the band edges, and our DFT code for the host's permittivities, gap in HSE06 and competing phases, with our own scripts for the search, the relaxations and the size correction", "known_error": "As it's run here, against 10 measured levels of interstitials (all in Si or Ge), this method was 0.08 eV off on average, or 7% of the gap (18% at worst), where guessing mid-gap is 27% off. Any that it didn't find in the gap (2) count as at its edge. That passed our mark. The tests of the method as it's run here weren't blind: the calculation, and our rules for which values count, were refined after results on those cases had been seen, though nothing was fitted to them. Formation energies were checked only for 8 interstitial 3d metals in Si, and were 0.43 eV (16%) from measured ones on average, and mostly too low.", "formation_energies": "They are VASP's, all raised by 0.03 eV, which is our DFT code's difference from it on single points at a charge of +2, each with its own elements. That is because VASP's PAW files here are lighter."}, "values": {"host_band_gap_in_HSE06_eV": 5.21, "stable_charges": [2, 1, 0], "further_charges_may_be_stable": true, "transition_levels": [{"charges": "+2/+1", "rests_on": "the carrier's orbital in the distorted cell without it, which avoids self-interaction", "above_valence_band_eV": 4.39, "below_conduction_band_eV": 0.82, "kind": "electron localised at the defect"}, {"charges": "+1/0", "above_valence_band_eV": null, "below_conduction_band_eV": null}], "formation_energy_with_fermi_level_at_valence_band_top_eV": {"+2": -5.62, "+1": -1.23, "0": 3.94}, "formation_energy_with_fermi_level_in_mid_gap_eV": -0.41, "growth_for_these_energies": {"favours_the_defect": "most", "chemical_potentials_from_elements_at_0_K_eV": {"Mg": -0.53}, "in_equilibrium_with": ["solid ZrO (structure by analogy)", "solid MgO from the Materials Project"]}, "unpaired_electrons": {"+2": 0, "+1": 1, "0": null}, "capture_of_a_carrier": {"charge_before": 1, "captures": "hole", "zero_phonon_line_eV": 4.39, "relaxation_energy_eV": 0.83, "mean_phonon_energy_meV": 69, "huang_rhys_factor": 12.0, "classical_barrier_to_nonradiative_capture_eV": 3.81, "emission_peak_if_radiative_eV": 3.56, "emission_width_at_300_K_eV": 0.6}}, "bader_charges": {"method": "Bader's partition of r²SCAN's density in our DFT code, on VASP's structures and spins, in units of e. They are usually much smaller than formal charges.", "by_the_cell's_charge": {"+2": {"guest": 1.72, "nearest_neighbours": [{"element": "O", "count": 5, "mean_charge": -1.42, "in_the_perfect_crystal": -1.33}]}, "0": {"guest": 1.65, "nearest_neighbours": [{"element": "O", "count": 4, "mean_charge": -1.43, "in_the_perfect_crystal": -1.34}]}}}, "second_code": {"method": "Our DFT code repeated the stable states in r²SCAN as single points on VASP's structures and spins, with its own PAW files and its own energies of the elements. It then searched each for a lower electronic state, with the spin free and the atoms held. The structures, the band edges, any change in a larger supercell and any hydrogen-like estimate are taken from the first calculation, so those aren't checked. For a localised carrier only the closed shell at its structure was repeated, since its energy is taken from that.", "levels_above_valence_band": {"(+2/+1)": {"VASP_eV": 4.39, "dft_eV": 4.4, "difference_as_percent_of_the_gap": 0.2}}, "formation_energy_from_the_elements_in_mid_gap": {"VASP_eV": -0.96, "dft_eV": -0.94, "difference_as_percent": 2.8}, "search_by_charge": {"+2": "It found no state more than 0.05 eV lower.", "0": "It found no state more than 0.05 eV lower."}}}, "HSE06": {"method": {"name": "HSE06 supercell at one k-point, with the atoms relaxed from where r²SCAN left them after a search in PBEsol, and corrected for its size, with r²SCAN's changes of energy in a larger supercell of 144 atoms", "program": "Our DFT code, after the semilocal runs in VASP 6.6.1, with our own scripts for the search, the relaxations and the size correction", "known_error": "As it's run here, against 9 measured levels of interstitials (all in Si or Ge), this method was 0.13 eV off on average, or 12% of the gap (28% at worst), where guessing mid-gap is 26% off. Any that it didn't find in the gap (2) count as at its edge. That missed our pass mark, since it lacked over a fifth of the levels. It gave no value for 1 more. The tests of the method as it's run here weren't blind: the calculation, and our rules for which values count, were refined after results on those cases had been seen, though nothing was fitted to them."}, "values": {"host_band_gap_eV": 5.29, "stable_charges": [2, 1, 0], "further_charges_may_be_stable": true, "transition_levels": [{"charges": "+2/+1", "above_valence_band_eV": 4.74, "below_conduction_band_eV": 0.55}, {"charges": "+1/0", "above_valence_band_eV": 4.77, "below_conduction_band_eV": 0.51}], "capture_of_a_carrier": {"charge_before": 1, "captures": "hole", "zero_phonon_line_eV": 4.74, "relaxation_energy_eV": 0.93, "mean_phonon_energy_meV": 69, "huang_rhys_factor": 13.4, "classical_barrier_to_nonradiative_capture_eV": 3.9, "emission_peak_if_radiative_eV": 3.81, "emission_width_at_300_K_eV": 0.64}}}, "DD-RSH-CAM": {"method": {"name": "DD-RSH-CAM supercell at one k-point, with the atoms relaxed from where r²SCAN left them after a search in PBEsol, and corrected for its size, with r²SCAN's changes of energy in a larger supercell of 144 atoms", "program": "Our DFT code, after the semilocal runs in VASP 6.6.1, with our own scripts for the search, the relaxations and the size correction", "known_error": "As it's run here, against 9 measured levels of interstitials (all in Si or Ge), this method was 0.23 eV off on average, or 20% of the gap (54% at worst), and mostly too high, where guessing mid-gap is 26% off. Any that it didn't find in the gap (2) count as at its edge. That missed our pass mark, since it lacked over a fifth of the levels. It gave no value for 1 more. The tests of the method as it's run here weren't blind: the calculation, and our rules for which values count, were refined after results on those cases had been seen, though nothing was fitted to them."}, "values": {"host_band_gap_eV": 6.33, "stable_charges": [2, 1, 0], "further_charges_may_be_stable": true, "transition_levels": [{"charges": "+2/+1", "above_valence_band_eV": 5.42, "below_conduction_band_eV": 0.91}, {"charges": "+1/0", "above_valence_band_eV": 5.47, "below_conduction_band_eV": 0.86}], "capture_of_a_carrier": {"charge_before": 1, "captures": "hole", "zero_phonon_line_eV": 5.42, "relaxation_energy_eV": 0.98, "mean_phonon_energy_meV": 72, "huang_rhys_factor": 13.6, "classical_barrier_to_nonradiative_capture_eV": 5.0, "emission_peak_if_radiative_eV": 4.44, "emission_width_at_300_K_eV": 0.67}}}}, "agreement": "The functionals r²SCAN, HSE06 and DD-RSH-CAM agree that this defect can turn positive (a donor level), and that it is stable at a charge of +2, +1 and 0. A level counts here however deep it is, and needn't dope the crystal. Further charges may be stable in each. Of the levels that can be compared, (+2/+1) differs most: r²SCAN, HSE06 and DD-RSH-CAM put it 84%, 90% and 86% of the way up their gaps, and differ by 6% of the gap. Levels that aren't settled in r²SCAN are left out of this comparison, and may differ more. These results aren't independent: the hybrids start from r²SCAN's structures and spins, or from each other's, and try no other charge, and r²SCAN takes HSE06's band edges. At a charge of 0 their spins differ, with a net moment of 0 μB in r²SCAN, 2 μB in HSE06 and 2 μB in DD-RSH-CAM.", "formation_energy_from_the_elements_in_mid_gap": {"about": "The guest comes from its element at 0 K, and any atom that it replaces returns to its own, so no compound limits their chemical potentials. The Fermi level is in the middle of HSE06's gap, and each method has its own lowest charge there. The elements have r²SCAN's structures and magnetic orders in each method, but for weak moments and moves worth under 0.05 eV, and any change that r²SCAN found in a larger supercell is added in each. Unless it's noted otherwise, the r²SCAN and rev-vdW-DF2 values are VASP's, shifted by our DFT code's difference from it on single points in r²SCAN. The HSE06 value comes from the same code and supercells as its levels, with no dispersion forces. The rev-vdW-DF2 value comes from single points in VASP on r²SCAN's structures and spins, at each charge within 0.5 eV of the lowest in r²SCAN. HSE06's and rev-vdW-DF2's formation energies haven't been checked against measurements.", "r²SCAN": {"program": "VASP, shifted towards our DFT code", "charge": 2, "energy_eV": -0.94}, "HSE06": {"program": "our DFT code", "charge": 2, "energy_eV": -0.85, "by_charge_with_fermi_level_at_valence_band_top_eV": {"+2": -6.14, "+1": -1.4, "0": 3.38}}, "rev-vdW-DF2": {"program": "VASP, shifted towards our DFT code", "charge": 2, "energy_eV": -0.72}, "agreement": {"on_the_sign": "they agree", "spread_eV": 0.22, "spread_as_percent_of_the_mean_size": 26}}, "explaining_quantities": {"about": "These are for the first supercell, and the charges that came out stable, except those whose energy is only an estimate. Each functional relaxes from the last one's structure, and stops once it's predicted to gain under 8 meV more (16 in r²SCAN, after its first step), so distances may be a few hundredths of an Å off its own minimum, or still the last one's. One k-point can split bonds that should be equal, by as much as 6% for a soft centre in a narrow gap, and so a splitting of that size doesn't show a real distortion. A guest's move off its site may be false too. Orbitals are Kohn–Sham ones at the supercell's one k-point, which misses the band edges, and count from that functional's own valence-band top with no correction for the cell's charge, so they aren't transition levels. The nearest atoms needn't all be bonded.", "host_band_edges_on_r²SCAN's_structure_with_the_mean_potentials_aligned": {"r²SCAN": {"valence_band_top_eV": 0.0, "conduction_band_bottom_eV": 4.15}, "HSE06": {"valence_band_top_eV": -0.7, "conduction_band_bottom_eV": 4.51}}, "host_static_permittivity_in_r²SCAN_principal_values": [16.5, 21.0, 22.8], "r²SCAN": {"moments_and_shares": "within VASP's atomic spheres", "by_charge": {"+2": {"no_atom_moved_in_this_functional": true, "nearest_atoms_Å": {"O": [1.92, 1.93, 2.01, 2.03, 2.12]}, "largest_move_of_a_host_atom_Å": 0.36, "the_cell's_moment_μB": 0, "highest_filled_orbital": {"eV": -0.12, "percent_on_the_guest": 0}, "lowest_empty_orbital": {"eV": 4.2, "percent_on_the_guest": 0}}, "+1": {"nearest_atoms_Å": {"O": [1.93, 1.94, 1.99, 2.03, 2.13]}, "largest_move_of_a_host_atom_Å": 0.42, "percent_of_the_trapped_carrier_on_the_guest": 1}, "0": {"is_settled": false, "nearest_atoms_Å": {"O": [1.89, 1.92, 2.01, 2.25]}, "largest_move_of_a_host_atom_Å": 0.36, "the_cell's_moment_μB": 0, "highest_filled_orbital": {"eV": 3.43, "percent_on_the_guest": 6}, "lowest_empty_orbital": {"eV": 4.24, "percent_on_the_guest": 0}}}}, "HSE06": {"moments_and_shares": "Hirshfeld's and Voronoi's, in our DFT code", "by_charge": {"+2": {"nearest_atoms_Å": {"O": [1.9, 1.94, 2.01, 2.01, 2.12]}, "largest_move_of_a_host_atom_Å": 0.36, "the_cell's_moment_μB": 0, "highest_filled_orbital": {"eV": -0.13, "percent_on_the_guest": 0}, "lowest_empty_orbital": {"eV": 5.36, "percent_on_the_guest": 1}}, "+1": {"nearest_atoms_Å": {"O": [1.92, 1.95, 2.0, 2.02, 2.13]}, "largest_move_of_a_host_atom_Å": 0.42, "the_cell's_moment_μB": 1, "moment_on_the_guest_μB": 0.03, "highest_filled_orbital": {"eV": 4.16, "percent_on_the_guest": 3}, "lowest_empty_orbital": {"eV": 5.37, "percent_on_the_guest": 1}}, "0": {"nearest_atoms_Å": {"O": [1.93, 1.95, 2.0, 2.03, 2.14]}, "largest_move_of_a_host_atom_Å": 0.4, "the_cell's_moment_μB": 2, "moment_on_the_guest_μB": 0.06, "highest_filled_orbital": {"eV": 4.38, "percent_on_the_guest": 4}, "lowest_empty_orbital": {"eV": 5.38, "percent_on_the_guest": 0}}}}, "DD-RSH-CAM": {"moments_and_shares": "Hirshfeld's and Voronoi's, in our DFT code", "by_charge": {"+2": {"nearest_atoms_Å": {"O": [1.88, 1.93, 1.98, 2.02, 2.11]}, "largest_move_of_a_host_atom_Å": 0.36, "the_cell's_moment_μB": 0, "highest_filled_orbital": {"eV": -0.13, "percent_on_the_guest": 0}, "lowest_empty_orbital": {"eV": 6.38, "percent_on_the_guest": 1}}, "+1": {"nearest_atoms_Å": {"O": [1.9, 1.95, 2.0, 2.01, 2.14]}, "largest_move_of_a_host_atom_Å": 0.41, "the_cell's_moment_μB": 1, "moment_on_the_guest_μB": 0.03, "highest_filled_orbital": {"eV": 4.5, "percent_on_the_guest": 3}, "lowest_empty_orbital": {"eV": 6.39, "percent_on_the_guest": 1}}, "0": {"nearest_atoms_Å": {"O": [1.91, 1.94, 2.01, 2.01, 2.17]}, "largest_move_of_a_host_atom_Å": 0.4, "the_cell's_moment_μB": 2, "moment_on_the_guest_μB": 0.07, "highest_filled_orbital": {"eV": 4.72, "percent_on_the_guest": 4}, "lowest_empty_orbital": {"eV": 6.4, "percent_on_the_guest": 0}}}}}, "structure": {"host": {"relaxed_in": "r²SCAN", "relaxed_by": "our DFT code", "cell": {"a": 5.153, "b": 5.225, "c": 5.33, "beta": 99.41}, "sites": [["Zr", "4e", 0.2239, 0.0421, 0.2903], ["O", "4e", 0.0504, 0.7427, 0.5221], ["O", "4e", 0.4311, 0.167, 0.6554]], "starting_structure": "a measured one from the Crystallography Open Database"}, "defect_in_r²SCAN": {"supercell_vectors_Å": [[6.014, -5.225, -5.27], [6.014, 5.225, -5.27], [3.43, 0.0, 10.51]], "the_16_nearest_atoms_from_the_guest_by_charge_Å": {"+2": [["O", 0.87, 1.53, -0.74], ["O", 0.27, -1.01, -1.63], ["O", 0.36, 0.64, 1.87], ["O", -0.2, -1.8, 0.91], ["O", -1.87, 0.96, 0.24], ["Zr", -1.6, -0.47, 1.91], ["Zr", 2.22, 0.01, -1.56], ["O", -2.55, -1.49, 0.07], ["Zr", -0.99, -2.65, -0.98], ["O", 2.64, -1.42, -0.01], ["Zr", -0.93, 2.68, -1.02], ["Zr", 1.61, 2.25, 1.25], ["O", -1.55, 1.15, -2.39], ["O", 3.16, 1.08, 0.21], ["O", -0.13, 3.28, 0.91], ["Zr", -3.17, 0.0, -1.4]], "+1": [["O", 0.89, 1.53, -0.75], ["O", 0.31, -0.96, -1.66], ["O", 0.42, 0.66, 1.83], ["O", -0.12, -1.83, 0.86], ["O", -1.85, 1.03, 0.18], ["Zr", -1.59, -0.44, 1.9], ["Zr", 2.25, 0.06, -1.59], ["O", -2.49, -1.45, 0.0], ["Zr", -0.91, -2.63, -1.03], ["O", 2.69, -1.39, -0.06], ["Zr", -0.88, 2.72, -1.06], ["Zr", 1.65, 2.26, 1.21], ["O", -1.5, 1.18, -2.44], ["O", 3.21, 1.1, 0.17], ["O", -0.09, 3.3, 0.88], ["Zr", -3.11, 0.04, -1.45]], "0, not settled": [["O", -1.25, 1.39, 0.27], ["O", -0.8, -1.28, 1.19], ["O", 1.58, 0.96, -0.78], ["O", 1.06, 0.9, 1.77], ["O", -0.73, 0.38, -2.24], ["Zr", 1.15, -0.7, -2.23], ["O", -0.13, -2.23, -1.53], ["Zr", 0.59, 2.61, 0.51], ["Zr", -2.58, -0.22, 1.0], ["Zr", 0.63, -2.73, 0.38], ["Zr", 2.75, -0.25, 0.86], ["O", 2.44, -1.74, -0.65], ["Zr", 0.08, -0.64, 3.14], ["O", 1.65, -1.73, 2.13], ["Zr", -1.94, 2.0, -1.72], ["O", -1.67, 0.38, 2.84]]}}}, "notes": {"on all the methods": ["Charges from +2 to 0 were calculated, in a supercell of 72 atoms whose images lie 9.6 Å apart. There, at one mean-value k-point, away from Γ, VASP relaxed 34 defect structures with PBEsol, and then, with r²SCAN, the best at each charge that the defect held. A relaxation stops, often at its first step in the second functional, once it is predicted to gain under 4 meV more in the first or 8 meV in the second (16 after its first step), and that gain is counted. One that runs out of steps may have up to 50 meV left. The size correction (after Kumagai and Oba) uses a static permittivity of 17 to 23 by axis. Of the structures in PBEsol, 16 began from random places, at charges of +2 and 0. Where PBEsol left other forms near the best there, the lowest few were relaxed in r²SCAN too. That stage found no clearly lower state that is counted.", "Only its likeliest places and some random ones were calculated, so a lower one may have been missed.", "A guest that takes a host atom's site, and leaves that atom between the others, can count as this defect too, but the search often misses such forms. The values aren't compared with those of the two as separate defects, which may cost less.", "Only the nearest neighbours are listed, so longer bonds may be left out.", "Every value leaves out spin–orbit coupling, which in r²SCAN hardly changes the host's gap.", "The host was relaxed with its symmetry kept. On a coarser k-mesh that both codes took, VASP's gap with the supercell's PAW files differs from our DFT code's in HSE06 by +0.003 eV (+0.1%), and in DD-RSH-CAM by +0.014 eV (+0.2%).", "DD-RSH-CAM's share of exact exchange comes from the electronic permittivity in r²SCAN, and wasn't made self-consistent. Fitted to the screening in the random-phase approximation on r²SCAN's bands, its inverse range is 1.47 Å⁻¹.", "The search can still miss a lower structure. In 91 settled defects of a random sample, twelve further random starting structures at each charge that they held lowered the least energy at some Fermi level by over 0.1 eV in 11, in r²SCAN's first supercell. The median of those falls was 0.4 eV (17% of the gap), and the largest 1.9 eV. Counting unstable charges too, 27 of 424 states fell by over 0.1 eV. This record's values include no such further random structures.", "To scale any error here, 0.1 eV is 1.9% of this crystal's gap in HSE06. The tests and other runs of ours that the methods' notes cite mostly used earlier builds of the programs."], "on r²SCAN": ["Aligned by the mean electrostatic potential, HSE06's valence-band top lies 0.70 eV below r²SCAN's, and its conduction-band bottom 0.36 eV above r²SCAN's, whose gap is 4.15 eV with the supercell's settings. Unless it is said below, a deep level stays put while those edges move, so its depth changes by that edge's shift.", "With r²SCAN, VASP also relaxed the states that are stable or nearly so in a larger supercell, of 144 atoms whose images lie 12.5 Å apart, and corrected them likewise. That changed their energies by −0.05 eV at +2, +0.02 eV at +1 with the electron trapped, +0.03 eV at +1 with the electron trapped in another way and −0.09 eV at 0. The results include those changes, while the structures and the relaxation that follows a capture are the first cell's. Any other charge takes the change of the nearest one that was repeated without a trapped carrier. Counting from the valence-band top, the first cell alone gave (+2/+1) at 4.32 eV; (+1/0) not settled.", "At the level (+2/+1) the electron is localised on a single Zr (one with 7 O neighbours). Its energy is taken from the orbital that it fills, in the distorted cell with that orbital empty, since r²SCAN would spread it out, and moves with the conduction-band bottom from r²SCAN to HSE06. The level (+1/0) isn't settled, since if the localised electron comes out too deep, it comes out too near the conduction band. The crossing (+2/0) doesn't depend on that, and lies 4.78 eV above the valence-band top.", "At a charge of +2, it has 5 O at 1.92 to 2.12 Å. At a charge of 0, it has 4 O at 1.89 to 2.25 Å. At a charge of +1 the defect has the localised electron. 56% of its orbital is on one Zr, with 17% in all on two more Zr nearby. The first Zr's 7 bonds to O, of 2.03 to 2.32 Å, lengthen by between 0.01 and 0.11 Å.", "From its element at 0 K, whatever else that would form, it costs 0.53 eV less.", "At a charge of +1 the defect can capture a hole from the valence-band top, which frees 4.39 eV. The atoms then move, by 1.6 amu^½ Å in mass-weighted distance, and give 0.83 eV to phonons, so the emission peaks at 3.56 eV. Of that relaxation, 0.31 eV is the correction for the cell's size, mostly for the ions' polarisation beyond it. The motion and its forces are only those within the cell. By the forces that set off that motion, the phonons' mean energy is 69 meV, and so the Huang–Rhys factor is 12. That makes the band 0.56 eV wide at half its height in the cold, and 0.60 eV at 300 K. The two states' parabolas cross 3.8 eV up, which is the classical barrier to capture without light. Any error in HSE06's gap passes into these energies. Stiff modes rule the phonons' mean energy, so the Huang–Rhys factor is a lower bound. The hole is taken from its band's edge, though by this method it first traps itself in this crystal, by 0.38 eV, which would lower the zero-phonon line by as much. In our tests of an earlier version of this method in GaN, emission peaks were 0.15 to 0.9 eV too low, or 4 to 26% of its gap.", "The spin isn't settled, since in the first supercell, with two unpaired electrons the charge of 0 lies only about 0.03 eV higher than with none. No run was made at a negative charge, since the search stops where PBEsol shows no level of the defect's own for more electrons, so such a state isn't ruled out.", "These numbers aren't settled, and are only for information. Counted from the valence-band top, the runs put the level (+1/0) at 5.17 eV.", "O₂ is taken as no richer than at 1000 K and 1 bar, and all else is at 0 K. With the Fermi level less than 2.81 eV above the valence-band top its energy is below zero, so it would form until it had pushed the Fermi level back.", "HSE06 often makes so wide a gap too narrow, by a few tenths of an eV or, in the widest, by over 2 eV, so levels may lie further from one edge or both than is given, and one just inside the true gap may be missed. The edges' error also passes into the formation energies of charged states, and of those with a shallow or localised carrier.", "The chemical potentials rest on energies at 0 K in r²SCAN, by our DFT code, of the elements, the host and any competing phases, each relaxed within its symmetry and searched for lower magnetic states in small cells. Those phases were picked from lists of known and predicted crystals by earlier calculations and learned potentials' estimates, so one may have been missed. Unmeasured cells that seem to be only the host with a little of the guest weren't counted.", "Between the charges +2 and 0 this Mg's Bader charge changes by only 0.07 e, so the carriers that make that difference probably lie mostly on the host's atoms."], "on HSE06": ["Our DFT code then relaxed the perfect cell and five of the defect's structures in HSE06, on the same lattice. The perfect cell's atoms moved by up to 0.01 Å, which gained 0.04 eV, and the defect's structures were given the same moves beforehand. The valence-band top and the gap of 5.29 eV are HSE06's by our DFT code for the crystal's own cell, whose atoms were relaxed likewise, but on a k-mesh and with its symmetry kept. That widened the gap by 0.08 eV.", "At each structure's end our DFT code searched for a lower electronic state, with the net spin free. The atoms were held in that search, so it can miss a state that is lower only once they have moved. For the states that count it found none more than 0.03 eV lower.", "With r²SCAN, VASP also relaxed the states that are stable or nearly so in a larger supercell, of 144 atoms whose images lie 12.5 Å apart, and corrected them likewise. That changed their energies by −0.05 eV at +2, +0.02 eV at +1 and −0.09 eV at 0. HSE06 wasn't run in that cell, and its energies at those charges are given the same changes. Any other charge takes the change of the nearest one that was repeated without a trapped carrier. Where its own electron is spread and not trapped, that state takes the change of the one without it.", "As the Fermi level rises through the gap, the defect's charge goes from +2 to +1, then 0. (+2/+1) lies 4.74 eV above the valence-band top and 0.55 eV below the conduction-band bottom. (+1/0) lies 4.77 eV above the valence-band top and 0.51 eV below the conduction-band bottom. No negative state was found to be stable in the gap.", "Counting from the valence-band top, the study from r²SCAN's energies, in HSE06's gap of 5.21 eV on r²SCAN's structure, has (+2/+1) at 4.39 eV; (+1/0) unsettled at 5.16 eV. That study's energy at a charge of +1 isn't plain r²SCAN's, whose self-interaction tends to spread a carrier. The trapped electron's energy is taken from its orbital, as calculated in the same structure without that carrier.", "At a charge of +2, it has 5 O at 1.90 to 2.12 Å. At a charge of +1, with one unpaired electron and 48% of the atoms' spin on one Zr, it has 5 O at 1.92 to 2.13 Å. At a charge of 0, with two unpaired electrons and 48% of the atoms' spin on two Zr, it has 5 O at 1.93 to 2.14 Å.", "The defect's own relaxation in HSE06 gained 0.01 eV at +2, 0.02 eV at +1 and 0.09 eV at 0. With self-interaction taken out, the study in r²SCAN traps an electron 0.82 eV from the conduction-band bottom, at a charge of +1. Methods can differ by half an eV or more on such a carrier, even on one structure.", "At a charge of +1 the defect can capture a hole from the valence-band top, which frees 4.74 eV. The atoms then move, by 1.6 amu^½ Å in mass-weighted distance, and give 0.93 eV to phonons, so the emission peaks at 3.81 eV. Of that relaxation, 0.33 eV is the correction for the cell's size, mostly for the ions' polarisation beyond it. The motion and its forces are only those within the cell. By the forces that set off that motion, the phonons' mean energy is 69 meV, and so the Huang–Rhys factor is 13. That makes the band 0.60 eV wide at half its height in the cold, and 0.64 eV at 300 K. The two states' parabolas cross 3.9 eV up, which is the classical barrier to capture without light. Any error in HSE06's gap passes into these energies. Stiff modes rule the phonons' mean energy, so the Huang–Rhys factor is a lower bound. This hybrid's light, as it's calculated here, wasn't checked against measurement.", "No run was made at a negative charge, since the search stops where PBEsol shows no level of the defect's own for more electrons, so such a state isn't ruled out.", "The charge +1 is stable by only 0.01 eV, which is within this method's error, so it may not be stable at all. HSE06 often makes so wide a gap too narrow, by a few tenths of an eV or, in the widest, by over 2 eV, so levels may lie further from one edge or both than is given, and one just inside the true gap may be missed."], "on DD-RSH-CAM": ["Our DFT code then relaxed the perfect cell and five of the defect's structures in DD-RSH-CAM, on the same lattice. The perfect cell's atoms moved by up to 0.06 Å, which gained 0.17 eV, and the defect's structures were given the same moves beforehand. The valence-band top and the gap of 6.33 eV are DD-RSH-CAM's by our DFT code for the crystal's own cell, whose atoms were relaxed likewise, but on a k-mesh and with its symmetry kept. That widened the gap by 0.17 eV. DD-RSH-CAM's share of exact exchange falls from 100% at short range to 21% at long range, which is the inverse of the crystal's electronic permittivity, and is half way between at 0.3 Å. Where a band edge is made of d levels whose shell isn't full, DD-RSH-CAM's gap can be far too wide: by 1 to 3 eV in the monoxides from MnO to NiO (Liu et al., 2020, J. Phys.: Condens. Matter 32, 015502). In our tests it is 0.7 eV too wide in TiO₂, whose shell is empty, and in LiCoO₂, whose cobalt has no moment, it is 6.5 eV where HSE06 gives 4.2.", "At each structure's end our DFT code searched for a lower electronic state, with the net spin free. The atoms were held in that search, so it can miss a state that is lower only once they have moved. For the states that count it found none more than 0.03 eV lower.", "With r²SCAN, VASP also relaxed the states that are stable or nearly so in a larger supercell, of 144 atoms whose images lie 12.5 Å apart, and corrected them likewise. That changed their energies by −0.05 eV at +2, +0.02 eV at +1 and −0.09 eV at 0. DD-RSH-CAM wasn't run in that cell, and its energies at those charges are given the same changes. Any other charge takes the change of the nearest one that was repeated without a trapped carrier. Where its own electron is spread and not trapped, that state takes the change of the one without it.", "As the Fermi level rises through the gap, the defect's charge goes from +2 to +1, then 0. (+2/+1) lies 5.42 eV above the valence-band top and 0.91 eV below the conduction-band bottom. (+1/0) lies 5.47 eV above the valence-band top and 0.86 eV below the conduction-band bottom. No negative state was found to be stable in the gap.", "Counting from the valence-band top, the study from r²SCAN's energies, in HSE06's gap of 5.2 eV, has (+2/+1) at 4.39 eV; (+1/0) unsettled at 5.16 eV. That puts (+2/+1) 0.82 eV below HSE06's conduction-band bottom. That study's energy at a charge of +1 isn't plain r²SCAN's, whose self-interaction tends to spread a carrier. The trapped electron's energy is taken from its orbital, as calculated in the same structure without that carrier.", "At a charge of +2, it has 5 O at 1.88 to 2.11 Å. At a charge of +1, with one unpaired electron and 53% of the atoms' spin on one Zr, it has 5 O at 1.90 to 2.14 Å. At a charge of 0, with two unpaired electrons and 53% of the atoms' spin on two Zr, it has 5 O at 1.91 to 2.17 Å.", "The defect's own relaxation in DD-RSH-CAM gained 0.06 eV at +2, 0.05 eV at +1 and 0.17 eV at 0. With self-interaction taken out, the study in r²SCAN traps an electron 0.82 eV from the conduction-band bottom, at a charge of +1. Methods can differ by half an eV or more on such a carrier, even on one structure.", "At a charge of +1 the defect can capture a hole from the valence-band top, which frees 5.42 eV. The atoms then move, by 1.6 amu^½ Å in mass-weighted distance, and give 0.98 eV to phonons, so the emission peaks at 4.44 eV. Of that relaxation, 0.32 eV is the correction for the cell's size, mostly for the ions' polarisation beyond it. The motion and its forces are only those within the cell. By the forces that set off that motion, the phonons' mean energy is 72 meV, and so the Huang–Rhys factor is 14. That makes the band 0.63 eV wide at half its height in the cold, and 0.67 eV at 300 K. The two states' parabolas cross 5.0 eV up, which is the classical barrier to capture without light. Any error in DD-RSH-CAM's gap passes into these energies. Stiff modes rule the phonons' mean energy, so the Huang–Rhys factor is a lower bound. This hybrid's light, as it's calculated here, wasn't checked against measurement.", "No run was made at a negative charge, since the search stops where PBEsol shows no level of the defect's own for more electrons, so such a state isn't ruled out.", "The charge +1 is stable by only 0.02 eV, which is within this method's error, so it may not be stable at all."]}, "run_times": ["HSE06 single point, with a search for lower states, in our DFT code, 2 runs (72 to 73 atoms): 9 to 16 s each on one H200.", "HSE06 relaxation, with a search for lower states, in our DFT code, 6 runs (72 to 73 atoms): 15 to 45 s each on one H200.", "HSE06 band edges of the host in our DFT code (12 atoms): 12 s on 16 vCPUs (AMD EPYC).", "HSE06 relaxation of the host's own cell in our DFT code (12 atoms): 41 s on 8 vCPUs (AMD EPYC).", "HSE06 band edges of the host in our DFT code (12 atoms): 31 s on 8 vCPUs (Intel Xeon).", "DD-RSH-CAM single point, with a search for lower states, in our DFT code, 2 runs (72 to 73 atoms): 16 to 27 s each on one H200.", "DD-RSH-CAM relaxation, with a search for lower states, in our DFT code, 6 runs (72 to 73 atoms): 20 to 49 s each on one H200.", "DD-RSH-CAM band edges of the host in our DFT code (12 atoms): 20 s on 16 vCPUs (AMD EPYC).", "DD-RSH-CAM relaxation of the host's own cell in our DFT code (12 atoms): 230 s on 8 vCPUs (Intel Xeon).", "DD-RSH-CAM band edges of the host in our DFT code (12 atoms): 51 s on 8 vCPUs (AMD EPYC).", "HSE06 single point of a reference in our DFT code (2 atoms): 24 s on 8 vCPUs (AMD EPYC).", "r²SCAN single point, with a search for lower states, in our DFT code, 4 runs (72 to 73 atoms): 33 to 81 s each on 8 vCPUs (AMD EPYC).", "r²SCAN single point of a reference in our DFT code (2 atoms): 4 s on 8 vCPUs (AMD EPYC)."]}